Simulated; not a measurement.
{"formula": "InCrF6", "space_group": "R-3", "property": "surface energy and band edges", "of": {"face": "(0 1 -1 2)", "termination": "F, with 2 F at 1.28 Å beneath it as cut"}, "method": {"name": "r²SCAN+U (U = 1 eV on Cr) on a slab, with HSE06 for the band edges that are marked so", "program": "dft", "known_error": "Magnets with a gap are untested, and on ten faces of other crystals ionisation energies were on average 0.8 eV too low in r²SCAN and 0.4 eV off in HSE06, and up to 1.7 and 1.1 too low. No slab in those tests had a U."}, "notes": ["The slab was started in the crystal's magnetic order, and no other was tried at the face.", "The band edges are the crystal's own, and leave out the face's states in the gap.", "The moments are sizes, for each element's outermost atoms, however deep those lie. Each is within a sphere whose radius is about 0.4 of its atom's shortest bond, so a change in that bond at the face changes the value by that alone.", "The cut parts a slightly buckled plane of atoms, and a face that ends in the whole plane can have very different values.", "The cut breaks 7.1 In–F (2.08 Å) bonds per nm², for the two new faces together.", "With a U, the d or f electrons at a face may have several states, and no other was sought.", "The slab is bare and stoichiometric. A learned potential (PET-OMat) chose its cut and starting positions, from which r²SCAN+U relaxed it, with its middle held. A reconstruction may have been missed.", "The remaining notes are on the crystal's structure and ground state.", "In our tests on five chlorides and bromides, the gap in r²SCAN with a U was up to 1.5 eV too narrow. We have tested no fluoride, whose gap may be several eV too narrow.", "r²SCAN+U can choose the wrong magnetic order, or give one to a crystal that really has none."], "caution": "The crystal's structure or ground state is in some doubt; see the notes after the results.", "structure": {"cell": {"a": 5.101, "c": 13.919}, "sites": [["In", "3a", 0, 0, 0], ["Cr", "3b", 0, 0, 0.5], ["F", "18f", 0.0171, 0.3747, 0.2466]], "relaxed_in": "r²SCAN+U (U = 1 eV on Cr)", "starting_structure": "a calculated one, made by putting other elements into a structure from the Materials Project or the Crystallography Open Database and relaxing it with the learned potential PET-OMat", "slab": {"atoms": 40, "thickness_A": 18.6, "surface_cell": {"a": 5.1, "b": 5.5, "gamma": 90.0}}}, "values": {"surface_energy_J_per_m2": 0.79, "ionisation_energy_eV": 8.99, "electron_affinity_eV": 5.47, "ionisation_energy_hse06_eV": 10.24, "electron_affinity_hse06_eV": 5.06, "gap_at_face_eV": 2.57, "filled_surface_states_above_valence_top_eV": 0.82, "empty_surface_states_below_conduction_bottom_eV": 0.14, "tensile_surface_stress_averaged_over_directions_N_per_m": 0.4, "outer_atoms_move_out_from_slab_middle_A": {"F": -0.01}, "moment_within_spheres_of_topmost_atoms_μB": {"Cr": 2.27}, "their_moment_within_spheres_in_the_crystal_μB": {"Cr": 2.42}}, "ground_state": {"method": "r²SCAN+U", "program": "dft", "energy_above_hull_meV_per_atom": 0, "magnetic_order": "ferromagnetic", "kind_of_order_is_decided_in_this_method": false}, "notes_on_the_results": {"notes": ["The remaining notes are on the crystal's structure and ground state.", "The magnetic order is undecided, since the lowest states are too close to rank with confidence.", "The gap depends on the order: in r²SCAN+U and on the same k-points, another state, with opposed spins and no net moment, has a gap that is 0.21 eV wider."]}, "run_times": {"this_property": ["The learned potential PET-OMat, first guess at the structure, which DFT may not use (8 atoms): 10 s on 4 vCPUs (AMD EPYC).", "The learned potential PET-OMat, screening and relaxations of candidate slabs, 3 runs (at most 96 atoms): from 84 s (1 face) to 14 min (14 faces) on 16 vCPUs (AMD EPYC), summing to 17 min.", "r²SCAN+U relaxation in a fixed cell, 6 runs (spin-polarised, cell with vacuum): from 25 s (24 atoms, 12 k-points, 5 steps) to 55 s (48 atoms, 12 k-points, 6 steps) on 16 vCPUs (AMD EPYC), summing to 4.0 min.", "r²SCAN+U single point, 9 runs (spin-polarised, cell with vacuum): from 12 s (24 atoms, 9 k-points) to 36 s (48 atoms, 12 k-points) on 16 vCPUs (AMD EPYC), summing to 3.2 min.", "r²SCAN+U single point, 3 runs (8 atoms, spin-polarised): from 14 s (112 k-points) to 17 s (120 k-points) on 4 vCPUs (AMD EPYC), summing to 48 s.", "r²SCAN+U single point with band energies, 3 runs (spin-polarised, cell with vacuum): from 59 s to 75 s (both of those: 48 atoms, 12 k-points, bands at 29 k-points) on 16 vCPUs (AMD EPYC), summing to 3.3 min.", "r²SCAN+U single point with band energies (8 atoms, 4×4×4 k-mesh, bands at 1 k-point, spin-polarised): 9 s on 4 vCPUs (AMD EPYC).", "HSE06 single point (8 atoms, 4×4×4 k-mesh, spin-polarised): 12 s on 16 vCPUs (AMD EPYC).", "HSE06 single point, 3 runs (spin-polarised, cell with vacuum): from 84 s to 1.7 min (both of those: 32 atoms, 6 k-points) on 16 vCPUs (AMD EPYC), summing to 4.7 min.", "Together these used 8.8 vCPU-hours.", "These runs were for 3 cuts of its faces together."]}}